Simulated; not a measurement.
{"formula": "ZnP2O6", "space_group": "C2/c", "property": "point defect", "of": {"defect": "interstitial Zn"}, "method": {"name": "HSE06 supercell at one k-point, with the atoms held where r²SCAN left them after a search in PBEsol, and corrected for its size", "program": "VASP 6.6.1, with our DFT code for the band gap and the permittivities, and pydefect 0.10.1 for the correction"}, "notes": ["Charges from +2 to 0 were calculated, in a supercell of 72 atoms whose images lie 9.8 Å apart. There, at one mean-value k-point, away from Γ, VASP relaxed seven defect structures with PBEsol, and then, with r²SCAN, the best at each charge that the defect held. A relaxation stops, often at its first step in the second functional, once it is predicted to gain under 4 meV more in the first or 8 meV in the second, and that gain is counted. One that runs out of steps may have up to 50 meV left. The size correction (after Kumagai and Oba) uses a static permittivity of 5.6 to 7.5 by axis.", "Each charge's spin was chosen at a k-point that splits degenerate levels, and in PBEsol unless another came close there, so a higher one may be the true one. Only its likeliest places were calculated, so a lower one may have been missed. Only the nearest neighbours are listed, so longer bonds may be left out.", "The remaining notes are on the crystal's structure and ground state.", "The gap in r²SCAN is typically 20 to 30% too narrow, by our tests."], "caution": "Some of these results are doubtful; see the notes after them.", "values": {"host_band_gap_eV": 7.08, "stable_charges": [2, 1, 0], "further_charges_may_be_stable": true, "transition_levels": [{"charges": "+2/+1", "above_valence_band_eV": 5.18, "below_conduction_band_eV": 1.9}, {"charges": "+1/0", "above_valence_band_eV": 5.3, "below_conduction_band_eV": 1.78}]}, "structure": {"cell": {"a": 9.752, "b": 8.874, "c": 4.982, "beta": 108.44}, "sites": [["Zn", "4e", 0, 0.117, 0.25], ["P", "8f", 0.2132, 0.4101, 0.241], ["O", "8f", 0.125, 0.0734, 0.6578], ["O", "8f", 0.148, 0.494, 0.4584], ["O", "8f", 0.1495, 0.2571, 0.191]], "relaxed_in": "r²SCAN", "starting_structure": "a measured one from the Crystallography Open Database"}, "ground_state": {"method": "r²SCAN", "program": "our DFT code", "energy_above_hull_meV_per_atom": 0, "magnetic_order": "none"}, "notes_on_the_results": {"notes": ["VASP then ran HSE06 on three of the defect's structures and on the perfect cell, with the atoms held. Those are the states that were stable in r²SCAN or might become so, and the hybrid hasn't tested any other charge. The valence-band top is the perfect cell's highest level, moved by r²SCAN's step from its k-point to the true top, and the gap of 7.1 eV is HSE06's by our DFT code.", "As the Fermi level rises through the gap, the defect's charge goes from +2 to +1, then 0. (+2/+1) lies 5.18 eV above the valence-band top and 1.90 eV below the conduction-band bottom. (+1/0) lies 5.30 eV above the valence-band top and 1.78 eV below the conduction-band bottom. No negative state was found to be stable in the gap.", "Counting from the valence-band top, the study from r²SCAN's energies, in the same gap, has (+2/+1) at 5.06 eV; (+1/0) at 5.23 eV.", "At a charge of +2, it has 4 O at 1.95 to 2.01 Å. At a charge of +1, with one unpaired electron and 65% of the atoms' spin on one Zn, it has 4 O at 2.16 to 2.26 Å. At a charge of 0, it has 6 O at 2.29 to 2.71 Å and 1 Zn at 2.42 Å.", "No run was made at a negative charge, since the search stops where PBEsol shows no level of the defect's own for more electrons, so such a state isn't ruled out.", "The charge +1 is stable by only 0.06 eV, which is within this method's error, so it may not be stable at all. HSE06 often makes so wide a gap too narrow, by a few tenths of an eV or, in the widest, by over 2 eV, so levels may lie further from one edge or both than is given, and one just inside the true gap may be missed."], "on_the_method": {"known_error": "This sort of defect wasn't checked systematically, but donors' levels deeper than 0.1 eV were 0.3 eV from measured ones on average, and anion vacancies' 0.5 eV."}}, "run_times": {"this_property": ["Our DFT code, r²SCAN single point (18 atoms, 48 k-points): 9 s on 4 vCPUs (AMD EPYC).", "Our DFT code, HSE06 single point with band energies (18 atoms, 30 k-points, bands at 3 k-points): 57 s on 16 vCPUs (AMD EPYC).", "Our DFT code, r²SCAN single point with band energies (18 atoms, 90 k-points, bands at 4 k-points): 16 s on 4 vCPUs (AMD EPYC).", "Our DFT code, r²SCAN DFPT Γ-point phonons, permittivity and Born charges with their ground state (18 atoms, 48 k-points, further k-points of its own for the field's response): 29 s on 16 vCPUs (AMD EPYC).", "pydefect, finite-size charge corrections, 9 runs: 2 s each on 4 vCPUs (AMD EPYC), summing to 18 s.", "Its runs, timed or not, include those on the perfect crystal, and the semilocal search for the defect's structures."]}}